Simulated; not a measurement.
{"formula": "AgTaO2(SeO3)", "space_group": "Pbcm", "property": "relaxed structure and formation energy", "method": {"name": "r²SCAN", "program": "dft", "known_error": "On oxides and halides in our tests, it missed measured formation enthalpies by 0.07 eV per atom and volumes by 1% on average. Its competing phases and elements may have used any of our builds. Put on one zero, their energies agreed within 0.13 meV per atom in nine of ten, but about one magnetic run in fifty ended in another state."}, "notes": ["A learned potential took the relaxation's first steps, and DFT finished it. No distortion of lower symmetry was looked for, except any that an order of spins or orbitals brings, so the crystal may be unstable against one.", "The values with spin–orbit coupling rest on a further run, with no atom moved. All the others leave it out.", "The hull is built from a list of measured and predicted phases of these elements, in the same method. Most of those were relaxed by a learned potential and then loosely by DFT, which in a few left the potential's cell as it was.", "In our tests the cohesive energies of 22 transition metals missed by 0.4 eV per atom on average, and a compound carries its elements' errors in proportion.", "A label such as O1 counts that element's sites, in the structure's order.", "The formation energy is relative to fcc Ag, bcc Ta, trigonal Se and O₂ molecules.", "Our list of phases has no other structure of this formula, so none was compared.", "r²SCAN puts Cu's and Ag's filled d levels too high, so such a compound's gap is typically 0.8 to 1.5 eV too narrow, and can close."], "values": {"formation_energy_eV_per_atom": -1.731, "energy_above_hull_meV_per_atom": 0, "cohesive_energy_eV_per_atom": 5.18, "band_gap_eV": 2.5, "gap_is_direct": true, "least_direct_gap_eV": 2.5, "density_g_per_cm3": 6.49, "volume_Å3_per_atom": 14.31, "magnetic_order": "none", "formation_energy_with_spin_orbit_eV_per_atom": -1.726, "band_gap_with_spin_orbit_eV": 2.42, "least_direct_gap_with_spin_orbit_eV": 2.42, "dimensions_of_bonding": 3, "is_polar": false, "nearest_neighbours_Å": {"Se–O": 1.67, "Ta–O": 1.88, "Ag–O": 2.29}, "neighbours": {"Ag": "4 O (1 at 2.29, 1 at 2.35 and 2 at 2.45 Å) and 2 Ag at 2.97 Å [AgO₄, with angles of 72, 111, 113 and 122°]", "Ta": "6 O at 1.88 to 2.12 Å [TaO₆ octahedron, uneven bonds, angles 83 to 98°]", "Se": "3 O (1 at 1.67 and 2 at 1.74 Å) [SeO₃ trigonal pyramid]", "O1 and O3": "2 Ta at 1.88 to 2.01 Å (165 to 175° apart)", "O2": "1 Se at 1.67 Å and 2 Ag at 2.29 and 2.35 Å", "O4": "1 Se at 1.74 Å, 1 Ta at 2.12 Å (Se–O–Ta 125°) and 1 Ag at 2.45 Å"}, "shortest_distances_of_other_pairs_Å": {"Ag–Ta": 3.54, "Ta–Ta": 3.8}, "lowest_mixture_of_other_formulas": [{"formula": "Ta2O3(SeO3)2", "space_group": "P2_1/c", "share_of_atoms": 0.406, "formation_energy_eV_per_atom": -2.035, "structure_is_by_analogy": true}, {"formula": "Ag2SeO3", "space_group": "P2_1/c", "share_of_atoms": 0.375, "formation_energy_eV_per_atom": -0.561, "structure_is_from": "the Materials Project"}, {"formula": "Ta2O5", "space_group": "C2/c", "share_of_atoms": 0.219, "formation_energy_eV_per_atom": -3.09, "structure_is_by_analogy": true}], "energy_above_that_mixture_meV_per_atom": -17}, "structure": {"cell": {"a": 3.862, "b": 21.504, "c": 5.514}, "sites": [["Ag", "4d", 0.0365, 0.0247, 0.25], ["Ta", "4d", 0.0854, 0.1891, 0.25], ["Se", "4d", 0.3907, 0.3883, 0.25], ["O", "4c", 0.1088, 0.25, 0], ["O", "4d", 0.4546, 0.4651, 0.25], ["O", "4d", 0.3981, 0.6776, 0.25], ["O", "8e", 0.0983, 0.1165, 0.5103]], "relaxed_in": "r²SCAN", "before_relaxation": {"source": "a guess, made by putting other elements into another crystal's structure, and relaxing or resizing it with learned potentials", "space_group": "Pbcm", "cell": {"a": 3.876, "b": 21.585, "c": 5.514}, "sites": [["Ag", "4d", 0.101, 0.0224, 0.25], ["Ta", "4d", 0.0283, 0.1894, 0.25], ["Se", "4d", 0.3415, 0.3873, 0.25], ["O", "4c", 0.0563, 0.25, 0], ["O", "4d", 0.4012, 0.4645, 0.25], ["O", "4d", 0.4511, 0.6785, 0.25], ["O", "8e", 0.0502, 0.117, 0.5103]]}}, "notes_on_the_results": {"notes": ["Through its 4 O, Ag shares an edge with 1 Ta, and corners with 2 Ag (Ag–O–Ag 113°) and 4 Se. Through its 6 O, Ta shares an edge with 1 Ag, and corners with 4 Ta (Ta–O–Ta 165 to 175°) and 2 Se. Through its 3 O, Se shares corners with 4 Ag and 2 Ta.", "The relaxed crystal is itself among the listed phases, one built by analogy with a form of AgVSeO₅.", "No moments survive from a start with parallel spins.", "The band gap is direct, at Γ. The valence bands are as high at a point near k = (0, 0, 0.25), to within 0.01 eV. Here k is in the reciprocal axes of the conventional cell."]}, "run_times": {"relaxation_and_ground_state": ["The learned potential PET-MAD, first guess at the structure, which DFT may not use (32 atoms): 12 s on 4 vCPUs (AMD EPYC).", "r²SCAN single point, 2 runs (32 atoms): 19 s (18 k-points) and 30 s (20 k-points, spin-polarised) on 4 vCPUs (AMD EPYC).", "r²SCAN single point (32 atoms, 80 k-points): 15 s on 16 vCPUs (AMD EPYC).", "r²SCAN relaxation (32 atoms, 20 k-points, 9 steps): 20 s on 16 vCPUs (AMD EPYC).", "r²SCAN single point with band energies, 2 runs (32 atoms, 20 k-points): 10 s (bands at 12 k-points) and 21 s (bands at 60 k-points) on 16 vCPUs (AMD EPYC).", "r²SCAN+SOC single point with band energies (32 atoms, 18 k-points, bands at 13 k-points): 24 s on 16 vCPUs (AMD EPYC).", "Together these used 28 vCPU-minutes."]}}